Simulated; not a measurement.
{"formula": "CsPb2HgBr8", "space_group": "P-1", "property": "plasma frequency and Fermi velocity", "method": {"name": "r²SCAN+rVV10", "program": "The DFT code and BoltzTraP2 26.3.1", "known_error": "In our tests on 28 metals, its plasma frequencies missed the measured ones by 13% in the median and were mostly too high, most of all in the magnets Fe and FeSn, at 1.7 and 2.6 times the measured."}, "notes": ["BoltzTraP2 interpolated the bands from 6404 irreducible k-points. The sums over the Fermi surface are at 300 K, without spin–orbit coupling. The plasma frequency is Drude's, unscreened. All electrons are taken to have one mean free path λ, which isn't calculated. Correlations that make electrons heavier are left out.", "These are the figures of the magnetic order that is given, and can change much with that order.", "The remaining notes are on the crystal's structure and ground state.", "Without a U, r²SCAN+rVV10 can turn an insulating oxide or halide with moments into a metal.", "r²SCAN+rVV10 can give a metal moments that are too large, or that the real one lacks, and can choose the wrong order."], "caution": "Some of these results are doubtful; see the notes after them.", "structure": {"cell": {"a": 5.896, "b": 7.668, "c": 9.348, "alpha": 89.76, "beta": 108.97, "gamma": 95.48}, "sites": [["Cs", "1a", 0, 0, 0], ["Pb", "2i", 0.3144, 0.584, 0.6822], ["Hg", "1b", 0, 0, 0.5], ["Br", "2i", 0.1477, 0.7652, 0.3672], ["Br", "2i", 0.2214, 0.3157, 0.3821], ["Br", "2i", 0.2514, 0.5025, 0.0055], ["Br", "2i", 0.3904, 0.9404, 0.7837]], "relaxed_in": "r²SCAN+rVV10", "starting_structure": "a calculated one from the Alexandria database"}, "values": {"plasma_frequency_eV": 2.06, "rms_fermi_velocity_1e5_m_per_s": 11.3, "resistivity_times_mean_free_path_1e-16_ohm_m2": 131, "lowest_plasma_frequency_eV": 0.01, "highest_plasma_frequency_eV": 3.56, "resistivity_times_mean_free_path_along_best_axis_1e-16_ohm_m2": 43.5, "resistivity_times_mean_free_path_along_worst_axis_1e-16_ohm_m2": null, "spin_polarisation_of_current_percent": -2}, "ground_state": {"method": "r²SCAN+rVV10", "program": "dft", "energy_above_hull_meV_per_atom": 50, "magnetic_order": "ferromagnetic", "kind_of_order_is_decided_in_this_method": false}, "notes_on_the_results": {"notes": ["The plasma frequency is 3.56 eV along a, 0.02 at 3° from the normal to the ab plane and 0.01 normal to the ac plane, with a root mean square of 2.06.", "The resistivity times λ is 43.5 × 10⁻¹⁶ Ω m² along a and over 100000 across that direction, with a harmonic mean of 131. A product of over 999 isn't given as a value, since it is only rough, and the k-mesh's noise can make it far too low.", "The mean plasma frequency is 1.44 eV for the majority spin and 1.47 eV for the minority spin, which add in squares. In these sums the two spins have 0.02 and 0.02 states per eV and atom, with root-mean-square velocities of 11.1 and 11.5 × 10⁵ m/s. With one relaxation time, the current's spin polarisation is 2%, in favour of the minority spin.", "A plasma frequency under 0.2 eV may be mostly the k-mesh's noise.", "Its free electrons move almost only along one direction. Such a metal often opens a gap by a Peierls distortion, which needs a larger cell or less symmetry than the relaxation allows.", "The remaining notes are on the crystal's structure and ground state.", "The crystal's relaxation moved far from the starting structure.", "The magnetic order is undecided, since no order with opposed spins was tried.", "The ground state's Fermi level lies about 1.3 eV below a gap of about 0.9 eV, with 1 hole between them for every 12 atoms."]}, "run_times": {"this_property": ["r²SCAN+rVV10 single point with band energies, 20 runs (12 atoms, 256 k-points, spin-polarised): from 44 s (bands at 320 k-points) to 2.2 min (bands at 711 k-points) on 16 vCPUs, summing to 32 min.", "BoltzTraP2, band interpolation and Boltzmann transport, 4 runs (12 atoms, 4 bands): from 3 s (106 irreducible k-points) to 18 s (2,158 irreducible k-points) on 4 vCPUs (Intel Xeon), summing to 30 s.", "BoltzTraP2, band interpolation and Boltzmann transport (12 atoms, 4 bands, 6,404 irreducible k-points): 1.8 min on 32 vCPUs (AMD EPYC).", "Together these used 9.4 vCPU-hours."]}}